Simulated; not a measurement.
{"title": "A matched pair for the selective deposition of HfO₂: HfCp(OMe)₃, with no inhibitor, on Cu(111) and on TiO₂", "precursor": "HfCp(OMe)₃ [(cyclopentadienyl)trimethoxohafnium]", "series": ["Selective deposition: each precursor, with no inhibitor, on two surfaces. The first is bare Cu(111), and the second is amorphous TiO₂ with 4.1 OH per nm²", "Selective deposition: HfCp(OMe)₃ [(cyclopentadienyl)trimethoxohafnium], with no inhibitor, on two surfaces. The first is bare Cu(111), and the second is each member in turn"], "method": "Plane-wave PAW DFT, on periodic slabs. Learned potentials quenched any glass and proposed the poses and paths, and r²SCAN+rVV10 refined the lowest, so it gives the structures, bond lengths and charges. The other functionals' energies are single points on those structures, with hybrids only where the slab has a gap. A lower pose or path may exist, and only a few sorts of first reaction were searched.", "known_errors": "Such calculations failed our test of whether they predict a measured selectivity. A kinetic rule, which we fixed beforehand, turned their energies into a call of growth on one surface, on the other, or with no selectivity. It was right for 22 of 50 published cases (44%), where always saying “no selectivity” is right for 25. Of the 25 selective cases it got 6 and had 3 backwards, and it called 9 of the other 25 selective. Where all the functionals agreed it was right for 19 of 38. On 24 further cases it got 11, as does that same guess. This tests the slabs, the energies and that rule together, and says nothing of any one energy's accuracy. The simpler comparisons of rates that are given here weren't tested themselves, and neither they nor the methods' agreement should be read as a forecast of whether or where a film grows. Each surface is one small, ideal patch, which is taken to stay as it is. A rate is that of the most reactive site that was found, however scarce, so a face with few such sites can seem as reactive as one with many. Steps, grain boundaries, dirt, later reactions, the precursor's decomposition in the gas and the growth of nuclei are left out, so a ratio of first steps' rates isn't a film's selectivity. This method's transition states missed our check against measurements: r²SCAN+rVV10 put 18 of 19, mostly of small molecules on silicon and metals, lower against the gas than experiments do, and was off by 0.38 eV on average (76% of their mean size, or 3.7 decades in a rate at 250 °C), and rev-vdW-DF2 by 0.30 eV (59%). A second check judged r²SCAN+rVV10's mean errors by pass marks that we fixed beforehand. Its measurements are mostly of small molecules, and its desorptions mostly of weakly bound ones, near 200 K. The 55 free-energy barriers to desorption from metals were 22% off, mostly too high, which passes, but is no better than guessing one value for all (rev-vdW-DF2 was 30% off, mostly too low, and misses). Without Au and Ag r²SCAN+rVV10's error is 32%, which would miss. The 31 on bare oxides and graphite were 18% off, which passes (rev-vdW-DF2 was 29% off, and misses). The 20 prefactors of desorption were 1.5 decades off, mostly too high, which only just passes, but is no better than guessing one value for all. The 16 free-energy barriers to a first reaction on metals were 26% off, mostly too low, which misses (rev-vdW-DF2 was 26% off, mostly too low, and misses). The 14 free-energy barriers to a layer's decomposition on metals were 51% off, mostly too high, which misses, and is no better than guessing one value for all (rev-vdW-DF2 was 50% off, and misses). The worst was four times too high, in a perfect layer that left its fragments no free site, and 3 more layers gave no value. The 10 chances that a precursor reacts at a collision were 4.2 decades off, too high in 8, which misses, and is no better than guessing one value for all (rev-vdW-DF2 was 4.0 decades off, too high in 8, and misses). About half of those references are our estimates from the dose that saturates a face, whereas the calculation is for its best site. The 12 chances that H₂ or CH₄ reacts at a collision with a metal were 1.6 decades off, too high in 12, which passes (rev-vdW-DF2 was 1.0 decades off, too high in 10, and passes). The 43 full layers' densities were 27% off, which misses. On metals the outcome was right for 42 of 43 molecules that react on heating, and 18 of 27 that leave whole, which misses. Another 5 of its slowest cases hadn't ended. No rate was checked for a precursor of Mo, Ru or Hf, on a native oxide, or for any precursor on a layer.", "definitions": "Energies are electronic ones, in eV, with no zero-point term. A binding energy, a top and a reaction energy count from the surface and the molecule apart, and are negative where they lie lower. A reaction's top is its highest saddle, or what stands in for one, and its products may lie higher still. Its barrier is that top above the whole molecule's bound state, as it's given. No barrier was searched between that state and the gas or a path's start, so the desorption barrier is taken as the binding's size. A reaction's values are those of the site where its path was followed, and its product may lie lower at another. A table of the fastest reaction's rates takes each method's own fastest at each temperature. A star marks what is bound to the surface, and ·H a molecule or ligand that has taken up a hydrogen.", "rates": {"about": "Rates are by transition-state theory, from each named method's energies on r²SCAN+rVV10's structures, with a value for each temperature. The spread is the range of the methods' logarithms. rev-vdW-DF2 and optB88-vdW are close kin, so their agreement shows little. Gases are ideal, with their translation, rigid rotation, symmetry number and spin. Calculated vibrations are r²SCAN+rVV10's harmonic ones, of the whole molecule and of the surface's light atoms that it engages. A small imaginary one counts as real, and any under 50 cm⁻¹ is raised to that. Estimated vibrations come from a rule of ours, which turns a gas's rigid motions into soft vibrations and is fitted to calculated ones, so their prefactors are only typical ones. On 919 calculated states, most of them outside that fit, it misses the free energy's thermal part by 12% on average (about 13-fold in a rate at 280 °C), and by far more with bulky ligands, so it's shifted to match a like calculated state where there is one. Every site is taken to cover 0.2 nm², to match the calculated one, to ignore its neighbours and to trap each molecule that strikes it while it's empty. Desorption follows from that by detailed balance. “At once” marks a constant over kT/h, about 10¹³ s⁻¹, where this theory fails and no spread is given. A reaction's rate is how fast an unreacted site is converted for good, if that were its only reaction. A product can fall back until its by-product leaves, or until a further step uses it up, which is assumed to take a second. Only the time that a site spends unreacted is counted, so a rate can exceed that step's. An H atom that splits off an arriving molecule on a metal is assumed not to return. The rate includes the wait for a molecule, so it can't exceed the collisions, and methods that all reach that limit may still differ on the barrier. Tunnelling, other conformers and a weakly bound molecule's free gliding are left out, so the spread isn't the whole error. These are single steps on an ideal face, and not rates of growth.", "celsius": [150, 250, 350], "pressures_Pa": {"precursor": 10}}, "surfaces": {"Cu(111)": {"is": "bare Cu(111)", "work_function_eV": {"r²SCAN+rVV10": 4.93}}, "TiO₂": {"is": "amorphous TiO₂ with 4.1 OH per nm²", "note": "This is one patch of 1.5 nm² of one glass, whose sites differ from each other and from other patches'. It has a hollow about 5 Å deep. In r²SCAN+rVV10 its three water molecules gain 1.35, 1.05 and 0.44 eV in turn, so the last is too weakly bound to stay even in moist air, and the second would probably desorb in a hot, dry reactor.", "slab's_band_edges_from_the_vacuum_eV": {"r²SCAN+rVV10": {"highest_filled": -7.81, "lowest_empty": -4.6}, "HSE06-D3(BJ)": {"highest_filled": -8.55, "lowest_empty": -4.15}}}}, "precursor_on_the_clean_surfaces": {"Cu(111)": {"cell": "0.88 nm², 64 atoms before the gas, 4×4 k-points and 540 eV", "whole_molecule": {"held_by": "2 bonds between its Hf and the face's Cu and 2 bonds between its O and the face's Cu", "shortest_distances_Å": {"its Hf to the face's Cu": 2.89, "its O to the face's Cu": 2.01}, "its_most_stretched_bond": "Hf–O, by 8%", "bader_charge_of_the_bound_molecule_e": -0.11, "binding_energy_eV": {"r²SCAN+rVV10": -1.34, "rev-vdW-DF2": -0.82, "optB88-vdW": -1.05, "spread": "0.52 eV (39%)"}, "vibrations": "calculated", "desorption": {"log10_prefactor_per_second_at_250_C": 20.2, "log10_rate_constant_per_second": {"r²SCAN+rVV10": [5.1, 8.0, 10.0], "rev-vdW-DF2": [11.3, 13.0, "at once"], "optB88-vdW": [8.6, 10.8, 12.3], "spread": [6.2, 5.0, null]}}}, "fastest_reaction_by_r²SCAN+rVV10_at_250_C": {"equation": "HfCp(OMe)₃ → Hf(OMe)₃* + C₅H₅*", "doubts": ["Some of these results are doubtful; see the notes after them."], "sort": "scission of its Hf–C₅H₅ bond", "lengths_at_its_top_Å": {"Hf–C, parting": 3.68}, "bader_charge_of_the_gas's_atoms_at_its_end_e": 0.06, "top_eV": {"r²SCAN+rVV10": -0.57, "rev-vdW-DF2": -0.03, "optB88-vdW": -0.21, "spread": "0.54 eV (95%)"}, "reaction_energy_eV": {"r²SCAN+rVV10": -1.65, "rev-vdW-DF2": -1.14, "optB88-vdW": -1.29, "spread": "0.51 eV (31%)"}, "vibrations": "calculated", "log10_prefactor_per_second_at_250_C": 12.6, "notes_on_the_results": {"doubts": ["On its path the molecule comes near its periodic image, so the values include that contact."]}}, "log10_rate_of_the_fastest_reaction_per_site_per_second": {"r²SCAN+rVV10": [3.0, 1.6, -0.4], "rev-vdW-DF2": [-3.5, -3.6, -4.5], "optB88-vdW": [-1.3, -1.9, -3.3], "spread": [6.5, 5.2, 4.1]}, "other_reactions": [{"equation": "HfCp(OMe)₃ → Hf(C₅H₅)(OMe)₂* + OMe*", "doubts": ["Some of these results are doubtful; see the notes after them."], "r²SCAN+rVV10": {"top_eV": -0.75, "reaction_energy_eV": -1.08}, "notes_on_the_results": {"doubts": ["At 250 °C its product mostly falls back.", "On its path the molecule comes near its periodic image, so the values include that contact.", "Its reaction energy is that of a lower form of the product, to which no way was calculated."]}}, {"equation": "HfCp(OMe)₃ → C₈H₁₃HfO₃* + H*, by C–H scission", "doubts": ["Some of these results are doubtful; see the notes after them."], "r²SCAN+rVV10": {"top_eV": -0.17, "reaction_energy_eV": -1.22}, "notes_on_the_results": {"doubts": ["On its path the molecule comes near its periodic image, so the values include that contact.", "Its reaction energy is that of a lower form of the product, to which no way was calculated."]}}]}}, "run_times": {"about": "Measured hours of all the calculations that this pair draws on, most of which other records share. A card is a GPU.", "programs": ["dft", "dft", "PET-MAD-S 1.6.0", "dft-python", "simple-dftd3 1.7"], "r²SCAN+rVV10": {"core_hours": 1601.95, "card_hours": 0.07}, "rev-vdW-DF2": {"core_hours": 72.53}, "optB88-vdW": {"core_hours": 58.37}, "HSE06-D3(BJ)": {"core_hours": 37.56, "card_hours": 0.03}, "ωB97M-V": {"core_hours": 258.86, "card_hours": 0.06}, "searches, and other runs": {"core_hours": 313.74, "card_hours": 0.14}}}